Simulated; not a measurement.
{"formula": "CdSiP2", "space_group": "I-42d", "property": "point defect", "of": {"defect": "As on Si's site"}, "method": {"name": "HSE06 supercell at one k-point, with the atoms relaxed from where r²SCAN left them after a search in PBEsol, and corrected for its size, with r²SCAN's changes of energy in a larger supercell of 96 atoms", "program": "VASP 6.6.1, with our DFT code for the band gap and the permittivities, and pydefect 0.10.1 for the correction", "known_error": "Twenty donors' levels were 0.13 eV from measured ones on average, but the eight deeper than 0.1 eV were 0.3 off and the worst 1.2; those tests had no larger supercell and no relaxation in the hybrid."}, "notes": ["Charges from +1 to −1 were calculated, in a supercell of 48 atoms whose images lie 10.4 Å apart. There, at one mean-value k-point, away from Γ, VASP relaxed nine defect structures with PBEsol, and then, with r²SCAN, the best at each charge that the defect held. A relaxation stops, often at its first step in the second functional, once it is predicted to gain under 4 meV more in the first or 8 meV in the second, and that gain is counted. One that runs out of steps may have up to 50 meV left. The size correction (after Kumagai and Oba) uses a static permittivity of 11.8 to 12.3 by axis.", "Only the nearest neighbours are listed, so longer bonds may be left out.", "The remaining notes are on the crystal's structure and ground state.", "The gap in r²SCAN is typically 20 to 30% too narrow, by our tests."], "structure": {"cell": {"a": 5.694, "c": 10.482}, "sites": [["Cd", "4a", 0, 0, 0], ["Si", "4b", 0, 0, 0.5], ["P", "8d", 0.2962, 0.25, 0.125]], "relaxed_in": "r²SCAN", "starting_structure": "a calculated one from the Open Quantum Materials Database"}, "values": {"host_band_gap_eV": 2.01, "stable_charges": [1, 0, -1], "transition_levels": [{"charges": "+1/0", "above_valence_band_eV": 1.57, "below_conduction_band_eV": 0.44}, {"charges": "0/-1", "above_valence_band_eV": 1.88, "below_conduction_band_eV": 0.13}], "capture_of_a_carrier": {"charge_before": 0, "captures": "hole", "zero_phonon_line_eV": 1.57, "relaxation_energy_eV": 0.24, "mean_phonon_energy_meV": 40, "huang_rhys_factor": 6.0, "classical_barrier_to_nonradiative_capture_eV": 1.89, "emission_peak_if_radiative_eV": 1.33, "emission_width_at_300_K_eV": 0.28}}, "ground_state": {"method": "r²SCAN", "program": "our DFT code", "energy_above_hull_meV_per_atom": 0, "magnetic_order": "none"}, "notes_on_the_results": {"notes": ["VASP then relaxed the perfect cell and three of the defect's structures in HSE06, on the same lattice. The perfect cell's atoms moved by up to 0.01 Å, which gained 0.00 eV, and the defect's structures were given the same moves beforehand. The valence-band top is the perfect cell's highest level, moved by r²SCAN's step from its k-point to the true top, and the gap of 2.0 eV is HSE06's by our DFT code.", "With r²SCAN, VASP also relaxed the states that are stable or nearly so in a larger supercell, of 96 atoms whose images lie 13.2 Å apart, and corrected them likewise. That changed their energies by 0.00 eV at +1, −0.02 eV at 0 and +0.04 eV at −1. HSE06 wasn't run in that cell, and its energies at those charges are given the same changes.", "As the Fermi level rises through the gap, the defect's charge goes from +1 to 0, then −1. (+1/0) lies 1.57 eV above the valence-band top and 0.44 eV below the conduction-band bottom. (0/−1) lies 1.88 eV above the valence-band top and 0.13 eV below the conduction-band bottom.", "Counting from the valence-band top, the study from r²SCAN's energies, in the same gap, has (+1/0) at 1.46 eV; (0/−1) at 1.86 eV.", "At a charge of +1, it has 4 P at 2.32 Å, where Si had 4 P at 2.25 Å. At a charge of 0, with one unpaired electron and 80% of the atoms' spin on four P and one As, it has 4 P at 2.39 Å, where Si had 4 P at 2.25 Å. At a charge of −1, it has 4 P at 2.37 to 2.51 Å, where Si had 4 P at 2.25 Å, and lies 0.3 Å off the site.", "The defect's own relaxation in HSE06 gained 0.01 eV at +1, 0.00 eV at 0 and 0.02 eV at −1.", "At a charge of 0 the defect can capture a hole from the valence-band top, which frees 1.57 eV. The atoms then move, by 1.8 amu^½ Å in mass-weighted distance, and give 0.24 eV to phonons, so the emission peaks at 1.33 eV. Of that relaxation, 0.04 eV is the correction for the cell's size, mostly for the ions' polarisation beyond it. The motion and its forces are only those within the cell. By the forces that set off that motion, the phonons' mean energy is 40 meV, and so the Huang–Rhys factor is 6.0. That makes the band 0.23 eV wide at half its height in the cold, and 0.28 eV at 300 K. The two states' parabolas cross 1.9 eV up, which is the classical barrier to capture without light. Any error in HSE06's gap passes into these energies. Stiff modes rule the phonons' mean energy, so the Huang–Rhys factor is a lower bound. In our one test, HSE06 put the emission of C in GaN 0.6 eV too low."]}, "run_times": {"this_property": ["Our DFT code, r²SCAN single point (8 atoms, 75 k-points): 7 s on 4 vCPUs (AMD EPYC).", "Our DFT code, HSE06 single point with band energies (8 atoms, 75 k-points, bands at 3 k-points): 36 s on 16 vCPUs (AMD EPYC).", "Our DFT code, r²SCAN single point with band energies (8 atoms, 5×5×5 k-mesh, bands at 4 k-points): 8 s on 4 vCPUs (AMD EPYC).", "Our DFT code, r²SCAN DFPT Γ-point phonons, permittivity and Born charges with their ground state (8 atoms, 5×5×5 k-mesh, further k-points of its own for the field's response): 20 s on 16 vCPUs (AMD EPYC).", "pydefect, finite-size charge corrections, 14 runs: 2 to 3 s each on 4 vCPUs, summing to 31 s.", "Its runs, timed or not, include those on the perfect crystal, and the semilocal search for the defect's structures."]}}